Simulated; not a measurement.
{"formula": "BiTeS", "space_group": "C2/m", "property": "Seebeck coefficient against doping and temperature", "of": {"carriers": "holes"}, "method": {"name": "Boltzmann equation at a constant relaxation time, on HSE06's bands with spin–orbit coupling, as our own script fitted them to its levels and r²SCAN's", "program": "The DFT code and BoltzTraP2 26.3.1", "known_error": "In our tests on five undoped semimetals at 300 K, it had the wrong sign in two, and missed the measured coefficients by 8 to 79 μV/K, while it gave another, Fe₂VAl, a false gap of about 1 eV. In later tests with the DFT code on ScAs and WSi₂, whose bands overlap by over 1 eV, it had the right signs, and missed their small coefficients by up to 7 μV/K. Our only test on a doped crystal whose bands overlap by over 0.1 eV in r²SCAN was Cu₃SbSe₄, which is really a semiconductor, and there it missed measured coefficients by up to 370 μV/K."}, "notes": ["BoltzTraP2 interpolated the bands from 708 k-points that symmetry leaves distinct, and misses further points near the edges by about 10 meV.", "Each mass is that of one parabolic band with as many holes and the same conductivity or Seebeck coefficient. Those are of the holes alone, and count the undoped crystal's own among them.", "The values without an axis are for grains of all orientations side by side. In so low a symmetry the axes are the conductivity's principal ones, which are found anew at each doping and temperature.", "While one sign of carrier conducts, the coefficient depends on how the relaxation time changes with energy, and not on its length. The second set of values has scattering in proportion to the density of states, which in doped crystals missed measurements by more, nearly always falling short, and sometimes had the wrong sign. Among undoped semimetals it had the measured sign in CoSi, NbP, NbAs, TaAs and ScAs, but on r²SCAN's bands not in Fe₂VAl.", "Doping only moves the Fermi level in the static crystal's bands, which is crude at 10²¹ per cm³. Phonon drag and polarons are left out, and whether the crystal can be so doped or so heated isn't calculated."], "caution": "Some of these results are doubtful; see the notes after them.", "structure": {"cell": {"a": 15.265, "b": 4.265, "c": 5.859, "beta": 107.04}, "sites": [["Bi", "4i", 0.1609, 0, 0.2548], ["Te", "4i", 0.4887, 0, 0.7268], ["S", "4i", 0.214, 0, 0.7155]], "relaxed_in": "r²SCAN+rVV10", "starting_structure": "a calculated one from the Alexandria database"}, "values": {"net_doping_per_cm3": [1e+18, 1e+19, 1e+20, 1e+21], "seebeck_coefficient_microvolt_per_K": {"300 K": [-53, -40, 46, 18], "600 K": [-120, -107, 32, 42], "900 K": [-140, -134, -47, 68]}, "seebeck_coefficient_with_scattering_by_density_of_states_microvolt_per_K": {"300 K": [-49, -43, 20, 1], "600 K": [-46, -42, -3, -13], "900 K": [-61, -59, -38, -27]}, "seebeck_coefficient_by_axis_microvolt_per_K": {"best conducting": {"300 K": [-110, -112, 52, 11], "600 K": [-205, -205, 95, 26], "900 K": [-222, -223, -196, 43]}, "second": {"300 K": [101, 98, 24, 28], "600 K": [126, 126, -98, 63], "900 K": [137, 136, 120, 98]}, "third": {"300 K": [15, 27, 48, 20], "600 K": [22, 32, 74, 59], "900 K": [39, 45, 81, 95]}}, "conductivity_over_relaxation_time_1e18_per_ohm_m_s": {"300 K": [6.3, 5.8, 8.1, 32], "600 K": [10, 9.9, 9.2, 32], "900 K": [17, 16, 13, 31]}, "conductivity_over_relaxation_time_by_axis_1e18_per_ohm_m_s": {"best conducting": {"300 K": [13, 11, 16, 55], "600 K": [23, 20, 16, 53], "900 K": [39, 36, 20, 50]}, "second": {"300 K": [4.3, 5.1, 5.0, 33], "600 K": [6.8, 7.4, 8.7, 32], "900 K": [9.7, 10, 16, 32]}, "third": {"300 K": [1.3, 1.4, 3.0, 9.6], "600 K": [1.9, 2.0, 3.0, 10], "900 K": [2.6, 2.7, 3.3, 11]}}, "undoped_seebeck_coefficient_microvolt_per_K": {"300 K": -55, "600 K": -121, "900 K": -141}, "undoped_seebeck_coefficient_with_scattering_by_density_of_states_microvolt_per_K": {"300 K": -50, "600 K": -46, "900 K": -61}, "undoped_seebeck_coefficient_by_axis_microvolt_per_K": {"best conducting": {"300 K": -110, "600 K": -205, "900 K": -222}, "second": {"300 K": 101, "600 K": 126, "900 K": 137}, "third": {"300 K": 14, "600 K": 21, "900 K": 39}}, "undoped_conductivity_over_relaxation_time_1e18_per_ohm_m_s": {"300 K": 6.3, "600 K": 11, "900 K": 17}, "undoped_conductivity_over_relaxation_time_by_axis_1e18_per_ohm_m_s": {"best conducting": {"300 K": 13, "600 K": 23, "900 K": 39}, "second": {"300 K": 4.2, "600 K": 6.7, "900 K": 9.7}, "third": {"300 K": 1.3, "600 K": 1.9, "900 K": 2.6}}, "undoped_carriers_of_each_sign_per_cm3": {"300 K": 1.9e+19, "600 K": 3.5e+19, "900 K": 6.4e+19}, "fermi_level_below_the_valence_band_top_eV": {"300 K": [0.06, 0.07, 0.18, 0.5], "600 K": [0.06, 0.07, 0.17, 0.49], "900 K": [0.07, 0.08, 0.15, 0.47]}, "conductivity_mass_in_electron_masses": {"300 K": [0.32, 0.32, 0.36, 0.87], "600 K": [0.35, 0.35, 0.39, 0.89], "900 K": [0.42, 0.43, 0.46, 0.91]}, "seebeck_mass_in_electron_masses": {"300 K": [0.4, 0.4, 0.39, 0.6], "600 K": [0.41, 0.41, 0.42, 0.71], "900 K": [0.45, 0.45, 0.48, 0.81]}, "highest_power_factor_over_relaxation_time_1e10_W_per_m_K2_s": {"300 K": 2.2, "600 K": 6.6, "900 K": 14}, "doping_at_that_power_factor_per_cm3": {"300 K": 4e+20, "600 K": 4e+20, "900 K": 1e+21}, "seebeck_coefficient_at_that_power_factor_microvolt_per_K": {"300 K": 33, "600 K": 58, "900 K": 68}, "overlap_of_these_bands_eV": 0.13}, "ground_state": {"method": "r²SCAN+rVV10", "program": "dft", "energy_above_hull_meV_per_atom": 53, "magnetic_order": "none"}, "notes_on_the_results": {"notes": ["The bands are r²SCAN's, corrected by a fit to HSE06's own levels at 47 k-points. Near the edges the fit misses a point that is left out of it by about 3 meV, on average.", "The bands have an overlap of 0.13 eV, against an overlap of 0.33 eV in r²SCAN with spin–orbit coupling. A narrow gap or an overlap can change much with the method, and these results with it. HSE06 was made self-consistent on a thin k-mesh, which can widen a narrow gap by about 0.05 eV.", "Within 0.3 eV of their top, the valence bands have maxima at Γ (one valley).", "If the real crystal has a gap, even HSE06 may leave it too narrow or closed, since the structure was relaxed without one, which can move the bonds that set it.", "The undoped crystal's own electrons and holes change the coefficient by 10 μV/K or more up to 10¹⁹ per cm³ at 300 K, up to 10²⁰ at 600 K and up to 10²⁰ at 900 K, and the second set's often at heavier doping and lower temperature too. Those values, of which some even have their sign reversed, hang on the overlap, and on giving electrons and holes the same relaxation time.", "The undoped values hang on the overlap, and the coefficient above all on the assumption that electrons and holes have the same relaxation time.", "The highest power factor is sought among the dopings of 10¹⁷ to 10²¹ per cm³ that give the coefficient the carriers' own sign, and leave the Fermi level within 0.5 eV of the overlap. At 900 K it is still rising at one of those limits. At 300, 600 and 900 K its coefficient is under 100 μV/K in size, so the carriers' own conduction of heat would leave a poor thermoelectric.", "The remaining notes are on the crystal's structure and ground state.", "The ground state's bands, in r²SCAN+rVV10, touch or overlap only slightly, and that functional can close a real gap.", "Spin–orbit coupling takes the ground state's density of states at the Fermi level from 0.05 to 0.07 per eV per atom."]}, "run_times": {"this_property": ["r²SCAN single point, 2 runs (6 atoms): 7 s (64 k-points) and 21 s (540 k-points) on 4 vCPUs (AMD EPYC).", "r²SCAN single point with band energies, 2 runs (6 atoms, 240 k-points): 13 s (bands at 372 k-points) and 21 s (bands at 1,215 k-points) on 16 vCPUs (AMD EPYC).", "r²SCAN single point with band energies (6 atoms, 240 k-points, bands at 10 k-points): 20 s on 4 vCPUs (AMD EPYC).", "r²SCAN+SOC single point with band energies, 10 runs (6 atoms, 315 k-points): from 17 s (bands at 13 k-points) to 33 s (bands at 162 k-points) on 16 vCPUs (AMD EPYC), summing to 3.8 min.", "Gaussian-process model of a hybrid's correction to the bands, 3 runs: 2 s each on 4 vCPUs (AMD EPYC), summing to 6 s.", "HSE06+SOC single point with band energies, 2 runs (6 atoms, 36 k-points, light settings): 77 s (bands at 15 k-points) and 82 s (bands at 19 k-points) on 16 vCPUs (AMD EPYC).", "BoltzTraP2, band interpolation and Boltzmann transport (6 atoms, 4 bands, 708 irreducible k-points): 30 s on 4 vCPUs (Intel Xeon).", "BoltzTraP2, band interpolation and search for valleys (6 atoms, 4 bands, 708 irreducible k-points): 24 s on 4 vCPUs (Intel Xeon).", "Together these used 2.0 vCPU-hours."]}}